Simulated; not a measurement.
{"formula": "CdPuCl6", "space_group": "C2/m", "property": "refractive index and optical absorption", "method": {"name": "r²SCAN+rVV10 by independent particles, moved to HSE06's gap, without excitons, local fields, phonons or spin–orbit coupling", "program": "dft", "known_error": "We have no test on magnets, and in our tests on 54 other crystals with direct gaps over 1.2 eV, it missed the refractive index measured below the gap by 3% on average."}, "notes": ["Spin–orbit coupling, which is left out, splits a partly filled f shell, and may change the gap and this spectrum markedly.", "The onsets share the error of HSE06's gap. We have no test on such magnets, and in our tests on four magnetic dioxides of actinides HSE06 missed the measured gap by 0.3 eV on average.", "Coordinates of k are in the reciprocal axes of the conventional cell.", "The remaining notes are on the crystal's structure and ground state.", "A partly filled 5f shell has several states in r²SCAN, and a calculation can end in one that is up to 0.1 eV per atom above the lowest, with another gap and another ranking of the magnetic orders.", "r²SCAN puts the filled 5f levels of plutonium too high and the empty ones too low, so the real gap may be much wider than r²SCAN's, as it was by 1.5 to 2 eV in our tests of three dioxides.", "r²SCAN+rVV10 can choose the wrong magnetic order, or give one to a crystal that really has none."], "caution": "Some of these results are doubtful; see the notes after them.", "values": {"refractive_index_at_long_wavelengths": 1.9, "electronic_permittivity": 3.6, "refractive_index_at_589_nm": 1.97, "refractive_index_at_589_nm_by_polarisation": {"along b": 1.88, "at 53° from c": 1.99, "at 36° from a": 2.04}, "birefringence_at_long_wavelengths": 0.108, "birefringence_at_589_nm": 0.157, "abbe_number": null, "onset_of_direct_absorption_at_1_per_μm_eV": 2.63, "onset_above_band_gap_eV": 0.04, "onset_of_direct_absorption_at_10_per_μm_eV": 3.46, "direct_absorption_at_589_nm_per_μm": 0, "efficiency_of_an_ideal_solar_cell_0.5_μm_thick_by_direct_absorption_percent": 9.3}, "structure": {"cell": {"a": 6.504, "b": 10.872, "c": 6.504, "beta": 107.42}, "sites": [["Cd", "2a", 0, 0, 0], ["Pu", "2d", 0, 0.5, 0.5], ["Cl", "4i", 0.2521, 0, 0.7441], ["Cl", "8j", 0.2499, 0.3373, 0.7527]], "relaxed_in": "r²SCAN+rVV10", "starting_structure": "a calculated one from the Alexandria database"}, "ground_state": {"method": "r²SCAN+rVV10", "program": "dft", "energy_above_hull_meV_per_atom": 47, "magnetic_order": "ferromagnetic", "kind_of_order_is_decided_in_this_method": false}, "notes_on_the_results": {"notes": ["Every transition is moved up by 1.40 eV, which makes the least direct gap 2.61 eV, as in HSE06. That is also its band gap, to within 0.02 eV.", "The transition across r²SCAN+rVV10's least direct gap, at the zone-boundary point k = (0, 0, 0.5), is forbidden or nearly so: its Kane energy 2|p|²/m is under 0.01 eV. No transition at that point up to 3.0 eV higher has a mean Kane energy of 1 eV.", "Some polarisation reaches 1 per μm at 2.62 eV, and at 3.06 eV all of them do, a spread of 0.45 eV. The first polarisation lies at 36° from c and the last along b, 90° apart.", "Up to 10 eV, the mean ε₂, smoothed by 0.1 eV, has 5 peaks, of which the lowest in energy and the most prominent are 1.4 at 3.6 eV, 2.3 at 5.9 eV, 3.2 at 7.0 eV and 4.0 at 8.6 eV.", "The mean index rises by 0.1025 from 656 to 486 nm, for an Abbe number of 9.5, which doesn't count, since the crystal absorbs at or near those wavelengths.", "Sunlight (AM1.5G) offers 5.1 mA/cm² above the band gap of 2.59 eV, of which a film 500 nm thick on a mirror, with no reflection at its front, absorbs 4.4. With only the radiative loss of a perfect absorber with that gap, a film's efficiency would be 9.3%. That is as uncertain as the absorption near the edge.", "The shift exceeds the gap that it corrects, so the strength of the absorption near the edge is uncertain. Where that absorption is strong, the index is uncertain too, even at long wavelengths. In a magnet one shift for all transitions is crude, and those within an ion's own shell, which colour many such crystals, are missing. Local fields would lower the index and the absorption most for light polarised perpendicular to its layers. In our tests on four layered semiconductors, that index less the one within the layers was 0.2 to 0.6 too high, so a large birefringence may be half the real one, and a small one many times too small or of the wrong sign. With Pu, spin–orbit coupling could lower the edge by anything from almost nothing to about 1.2 eV, and no value from this spectrum is corrected for that. If p, d or f levels of Pu form a band edge, spin–orbit coupling mixes them, which can brighten a weak or forbidden transition, though not one that parity forbids, and can shrink the spread between polarisations. r²SCAN+rVV10 misplaces the f levels of Pu, so the transitions from or to them are unreliable.", "The remaining notes are on the crystal's structure and ground state.", "The ground state's moments on plutonium are the spins alone, without the orbital moments that spin–orbit coupling brings. The real moments on plutonium, and their order, may be quite different, or they may vanish.", "The magnetic order is undecided, since the lowest states are too close to rank with confidence."]}, "run_times": {"this_property": ["HSE06 single point with band energies, 2 runs (8 atoms, 36 k-points, bands at 4 k-points, spin-polarised): 3.4 to 4.9 min each on 16 vCPUs (Intel Xeon).", "PBEsol+U single point, 2 runs (8 atoms, 18 k-points, spin-polarised): 14 to 15 s each on 4 vCPUs (Intel Xeon).", "PBEsol+U search for the lowest filling of the orbitals (8 atoms, 18 k-points, spin-polarised, light settings): 3.2 min on 4 vCPUs (Intel Xeon).", "r²SCAN+rVV10 single point with independent-particle optics, 2 runs (8 atoms, 192 k-points, spin-polarised): 65 s (1 k-point for the optics, 25 empty bands) and 4.0 min (52 empty bands, k·p interpolation between the k-points) on 16 vCPUs (Intel Xeon).", "Together these used 3.8 vCPU-hours."]}}